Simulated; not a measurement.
{"formula": "Dy3NS3", "space_group": "Pnma", "property": "relaxed structure and formation energy", "method": {"name": "r²SCAN", "program": "our DFT code", "known_error": "On compounds of trivalent lanthanides with 4f in the core in our tests, it missed measured volumes by 1.5% and five formation enthalpies by 0.1 eV per atom on average. Its competing phases and elements may have used any of our builds. Put on one zero, their energies agreed within 0.13 meV per atom in nine of ten, but about one magnetic run in fifty ended in another state."}, "notes": ["A learned potential took the relaxation's first steps, and DFT finished it. No distortion of lower symmetry was looked for, except any that an order of spins or orbitals brings, so the crystal may be unstable against one.", "The hull is built from a list of measured and predicted phases of these elements, in the same method. Most of those were relaxed by a learned potential and then loosely by DFT, which in a few left the potential's cell as it was.", "A label such as Dy1 counts that element's sites, in the structure's order.", "Dy is calculated as trivalent, with its 4f electrons held in the core, so their moment and levels are left out. Its PAW file is pslibrary's, regenerated with an added f projector that was set by agreement with VASP.", "Holding 4f in the core leaves false steps in formation energy from one lanthanide to the next. The energy above the hull mostly cancels these steps. A frozen 4f shell overstates the lanthanides' contraction. In our r²SCAN tests against measured cells, insulators' volumes were typically 2% too large with Pr or Nd and 1 to 2% too small with Dy to Tm, against 0.5% too large with Y, La or Lu.", "The gap in r²SCAN is typically 20 to 30% too narrow, by our tests."], "caution": "Some of these results are doubtful; see the notes after them.", "values": {"formation_energy_eV_per_atom": -2.309, "energy_above_hull_meV_per_atom": 6, "band_gap_eV": 1.75, "gap_is_direct": true, "least_direct_gap_eV": 1.75, "density_g_per_cm3": 6.79, "volume_Å3_per_atom": 20.89, "magnetic_order_without_4f_moments": "none", "dimensions_of_bonding": 3, "is_polar": false, "nearest_neighbours_Å": {"Dy–N": 2.17, "Dy–S": 2.71}, "neighbours": {"Dy1": "2 N at 2.27 Å (114° apart) and 5 S (4 at 2.75 to 2.91 and 1 at 3.38 Å) [1 more S at 3.88 Å]", "Dy2": "1 N at 2.17 Å and 5 S (2 at 2.72, 2 at 2.79 and 1 at 2.99 Å) [DyNS₅ octahedron, uneven bonds, angles 81 to 101°]", "Dy3": "1 N at 2.25 Å and 6 S (2 at 2.71, 2 at 2.88 and 2 at 3.06 Å)", "N": "4 Dy (1 at 2.17, 1 at 2.25 and 2 at 2.27 Å)", "S1": "6 Dy at 2.72 to 3.38 Å", "S2": "5 Dy (3 at 2.79 and 2 at 2.88 Å)", "S3": "5 Dy (2 at 2.71, 1 at 2.75 and 2 at 2.91 Å)"}, "shortest_distances_of_other_pairs_Å": {"Dy–Dy": 3.39}, "lowest_mixture_of_other_formulas": [{"formula": "Dy4N2S3", "space_group": "C2/m", "share_of_atoms": 0.643, "formation_energy_eV_per_atom": -2.261, "structure_is_by_analogy": true}, {"formula": "Dy2S3", "space_group": "Ia-3", "share_of_atoms": 0.357, "formation_energy_eV_per_atom": -2.412, "structure_is_by_analogy": true}], "energy_above_that_mixture_meV_per_atom": 6}, "structure": {"cell": {"a": 11.92, "b": 3.814, "c": 12.867}, "sites": [["Dy", "4c", 0.0486, 0.25, 0.1425], ["Dy", "4c", 0.065, 0.25, 0.6323], ["Dy", "4c", 0.2104, 0.25, 0.8591], ["N", "4c", 0.0335, 0.25, 0.7982], ["S", "4c", 0.0942, 0.25, 0.4015], ["S", "4c", 0.2764, 0.25, 0.1915], ["S", "4c", 0.3674, 0.25, 0.4902]], "relaxed_in": "r²SCAN", "before_relaxation": {"source": "a calculated one from the Materials Project", "space_group": "Pnma", "cell": {"a": 11.92, "b": 3.811, "c": 12.878}, "sites": [["Dy", "4c", 0.0484, 0.25, 0.1426], ["Dy", "4c", 0.0647, 0.25, 0.6324], ["Dy", "4c", 0.2102, 0.25, 0.8591], ["N", "4c", 0.0334, 0.25, 0.798], ["S", "4c", 0.0941, 0.25, 0.4021], ["S", "4c", 0.2761, 0.25, 0.1917], ["S", "4c", 0.3674, 0.25, 0.49]]}}, "notes_on_the_results": {"notes": ["Through its 2 N and 5 S, Dy1 shares edges with 11 Dy, and corners with 5 Dy. Through its 1 N and 5 S, Dy2 shares a face with 1 Dy, edges with 7 Dy, and corners with 9 Dy (Dy–S–Dy 105 to 164°). Through its 1 N and 6 S, Dy3 shares faces with 3 Dy, edges with 6 Dy, and corners with 8 Dy.", "The formation energy is relative to hcp Dy (taken without spin, though weak 5d moments would lower that metal by about 20 meV per atom in r²SCAN with 4f frozen), N₂ molecules and orthorhombic S₈.", "Learned potentials relaxed some other structures of this formula and put them higher, and DFT didn't calculate them, so one may still be lower. The nearest is in space group P2_1/c, and is estimated to lie about 40 meV per atom higher.", "The relaxed crystal is itself among the listed phases, one from the Materials Project, and the Materials Project or the COD lists a sample in its space group.", "No moments survive from a start with parallel spins.", "The band gap is direct, at Γ."]}, "run_times": {"relaxation_and_ground_state": ["The learned potential PET-OMat, first guess at the structure, which DFT may not use (28 atoms): 9 s on 4 vCPUs (AMD EPYC).", "Our DFT code, r²SCAN single point (28 atoms, 20 k-points, spin-polarised): 35 s on 4 vCPUs (AMD EPYC).", "Our DFT code, r²SCAN single point (28 atoms, 84 k-points): 14 s on 16 vCPUs (AMD EPYC).", "Our DFT code, r²SCAN relaxation (28 atoms, 20 k-points, 6 steps): 14 s on 16 vCPUs (AMD EPYC).", "Our DFT code, r²SCAN single point with band energies (28 atoms, 20 k-points, bands at 58 k-points): 23 s on 16 vCPUs (AMD EPYC).", "Our DFT code, r²SCAN single point with band energies (28 atoms, 20 k-points, bands at 4 k-points): 21 s on 4 vCPUs (AMD EPYC).", "Together these used 18 vCPU-minutes."]}}